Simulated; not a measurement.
{"formula": "K2Ca(TeO3)2", "space_group": "R-3m", "property": "spin–orbit splittings at the band edges", "method": {"name": "r²SCAN with spin–orbit coupling", "program": "dft", "known_error": "In our tests on 11 semiconductors with no atom heavier than tellurium, r²SCAN's split-off energies were typically 5% under the measured ones (in Carrier and Wei, arXiv:cond-mat/0403409), while its gaps are usually too narrow, and its spin splittings have had only one test against measurement (Sakano et al., arXiv:1205.3005)."}, "notes": ["The bands, and so the gap, were made self-consistent with spin–orbit coupling, with no atom moved.", "The crystal has an inversion, which with time reversal keeps every level twofold, so no band's spins are split.", "Coordinates of k are in the reciprocal axes of the conventional cell.", "The remaining notes are on the crystal's structure and ground state.", "The gap in r²SCAN is typically 20 to 30% too narrow, by our tests."], "values": {"r²SCAN_gap_without_the_coupling_eV": 4.07, "r²SCAN_gap_with_the_coupling_eV": 4.07, "valence_top_at": "zone-boundary point k = (0, 0.5, 1)", "conduction_bottom_at": "near k = (0.34, 0.3, 0.51)", "valence_spin_splitting_meV": 0, "valence_spin_splitting_coefficient_α_eV_Å": 0, "conduction_spin_splitting_meV": 0, "conduction_spin_splitting_coefficient_α_eV_Å": 0}, "structure": {"cell": {"a": 6.043, "c": 19.194}, "sites": [["K", "6c", 0, 0, 0.1874], ["Ca", "3a", 0, 0, 0], ["Te", "6c", 0, 0, 0.3718], ["O", "18h", 0.1609, 0.8391, 0.587]], "relaxed_in": "r²SCAN", "starting_structure": "a calculated one, made by putting other elements into a structure from the Materials Project or the Crystallography Open Database and relaxing it with the learned potential PET-OMat"}, "ground_state": {"method": "r²SCAN", "program": "dft", "energy_above_hull_meV_per_atom": 32, "magnetic_order": "none"}, "notes_on_the_results": {"notes": ["Without the coupling, neither edge is a threefold level that lies clear of the other bands, so no split-off energy is given."]}, "run_times": {"this_property": ["r²SCAN+SOC single point with band energies (11 atoms, 4×4×4 k-mesh, with a search for the band edges over many further k-points): 13 s on 16 vCPUs (Intel Xeon)."]}}